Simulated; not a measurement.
{"formula": "LaNi5", "space_group": "P6/mmm", "property": "the elastic constants, and the bulk, shear and Young's moduli", "method": {"name": "small strains, starting from the crystal as relaxed in BLYP", "program": "our DFT code", "run_in": "BLYP", "as_run": ["Our DFT code strained the relaxed crystal, in BLYP."], "in_general": "The cell is strained slightly along each independent direction, its atoms are relaxed, and the elastic constants are read from the stresses, in the ground state's own method and magnetic order. The moduli are Hill's means for a dense polycrystal at 0 K. They say how a perfect crystal gives at first, and nothing of when it yields or breaks. Our DFT code, VASP or ABINIT gives the forces and stresses, and our own scripts fit the constants to them. Outside our DFT code they also relax the atoms, and they correct VASP's stress for its cutoff."}, "notes": ["Our DFT code strained the relaxed crystal, in BLYP."], "values": {"bulk_modulus_in_GPa": 119, "shear_modulus_in_GPa": 46, "Young's_modulus_in_GPa": 122}, "structure": {"cell": {"a": 5.099, "c": 4.042}, "sites": [["La", "1a", 0, 0, 0], ["Ni", "2c", "1/3", "2/3", 0], ["Ni", "3g", 0.5, 0, 0.5]], "relaxed_in": "BLYP", "starting_structure": "a measured one from the Crystallography Open Database"}, "notes_on_the_results": {"notes": ["Elastic constants in GPa (atoms relaxed under strains of about 2%, x along a and y in the plane of a and b): C₁₁ = 170, C₁₂ = 98.3, C₁₃ = 78.4, C₃₃ = 219, C₄₄ = 48.9.", "A polycrystal, by Hill's mean: bulk modulus 119 GPa, shear modulus 45.9 GPa, Young's modulus 122 GPa, Poisson's ratio 0.33."]}, "run_times": {"this_calculation": ["Our DFT code, BLYP relaxation in a fixed cell for the elastic constants, 5 runs (6 atoms, 2,873 k-points, spin-polarised): from 10 s (1 step) to 3.6 min (4 steps) on 16 vCPUs, summing to 7.2 min."]}}